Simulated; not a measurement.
{"series": "Hf0.5Zr0.5O2 with n Ba on cation sites and n anion vacancies, in a cell of 32 formula units, as a (001) film at +2% strain", "what_changes": "the number n", "about": "These values are gathered from the members' own records, and the series may have further members that aren't given here. A pair of members is compared in the methods that have both. The methods disagree on it if two put it in opposite orders, each by more than any stated margin, and it's otherwise too close to tell if one is within that margin. Signs are counted likewise. A percentage is null where the mean size is within the margin. Agreement between methods doesn't show that they're right.", "quantities": [{"quantity": "the monoclinic (P2₁/c) phase's energy over that of the polar phase in the film's named orientation, in meV per formula unit", "methods_and_checks": ["DFT, from structures that the learned potential PET-MAD proposed. Each semilocal functional has its own relaxations, and any other method is a single point on those of r²SCAN+rVV10. A film is a bulk cell, strained from its own composition's stress-free polar phase. This phase takes its lowest orientation on that plane in r²SCAN+rVV10, while the polar one that it's set against isn't turned. The other methods mostly keep that orientation, which needn't be their lowest. The nearest checks against measurements follow, for r²SCAN+rVV10. The tetragonal phase's energy over the monoclinic's at 0 K, against the heats of that change in hot HfO2 and ZrO2: 28% too high on 2 values (mark 30%); the change is 98% off. This missed our marks. Whether the dopants with which one lab found a high remanent polarisation (Y, La, Sr, Ba, Nd, Sm and Er) favour polar over monoclinic HfO2, at 6.25%, more than those with a low one (Al, Ga, In, Mg, Co and Ni): 42 of 42 pairs go the right way. This met our marks. The order within either group wasn't tested. Which way HfO2's phases move with more Y, Sr, Ba, Mg or Ce, against experiment: 5 of 6 go the right way. This met our marks. The wrong one is Mg's."], "members": [{"member": "n = 0 (Hf16Zr16O64)", "r²SCAN+rVV10": -70.7, "r²SCAN": -87.9, "PBEsol": -87.8, "LDA": -76.8, "HSE06": -97.8}, {"member": "n = 1 (Zr16Hf15BaO63)", "r²SCAN+rVV10": -47.8, "r²SCAN": -63.8, "PBEsol": -64.2, "LDA": -53.3, "HSE06": -73.4}, {"member": "n = 2 (Hf15Zr15Ba2O62)", "r²SCAN": -39.5, "PBEsol": -41.1, "LDA": -29.7, "HSE06": -46.2}]}, {"quantity": "the tetragonal (P4₂/nmc) phase's energy over that of the polar phase in the film's named orientation, in meV per formula unit", "methods_and_checks": ["DFT, from structures that the learned potential PET-MAD proposed. Each semilocal functional has its own relaxations, and any other method is a single point on those of r²SCAN+rVV10. A film is a bulk cell, strained from its own composition's stress-free polar phase. This phase takes its lowest orientation on that plane in r²SCAN+rVV10, while the polar one that it's set against isn't turned. The other methods mostly keep that orientation, which needn't be their lowest. The nearest checks against measurements follow, for r²SCAN+rVV10. The tetragonal phase's energy over the monoclinic's at 0 K, against the heats of that change in hot HfO2 and ZrO2: 28% too high on 2 values (mark 30%); the change is 98% off. This missed our marks. Whether the dopants with which one lab found a high remanent polarisation (Y, La, Sr, Ba, Nd, Sm and Er) favour polar over monoclinic HfO2, at 6.25%, more than those with a low one (Al, Ga, In, Mg, Co and Ni): 42 of 42 pairs go the right way. This met our marks. The order within either group wasn't tested. Which way HfO2's phases move with more Y, Sr, Ba, Mg or Ce, against experiment: 5 of 6 go the right way. This met our marks. The wrong one is Mg's."], "members": [{"member": "n = 0 (Hf16Zr16O64)", "note": "No value, as the tetragonal phase distorted past our own limits for counting it as that phase."}, {"member": "n = 1 (Zr16Hf15BaO63)", "note": "Its own record lists a doubt. The cell that is listed as tetragonal is so only on average. It has distorted with the cell's own period, and only 29% of the Hf and Zr that could have eight bonds keep them. An undistorted tetragonal phase would lie higher.", "r²SCAN+rVV10": 57.8, "r²SCAN": 51.3, "PBEsol": 50.1, "LDA": 55.6, "HSE06": 47.4}, {"member": "n = 2 (Hf15Zr15Ba2O62)", "note": "Its own record lists a doubt. The cell that is listed as tetragonal is so only on average. It has distorted with the cell's own period, and only 27% of the Hf and Zr that could have eight bonds keep them. An undistorted tetragonal phase would lie higher.", "r²SCAN": 2.9, "PBEsol": 0.2, "LDA": -1.3, "HSE06": -0.3}]}, {"quantity": "the best-oriented polar phase's energy over that of the polar phase in the film's named orientation, in meV per formula unit", "methods_and_checks": ["DFT, from structures that the learned potential PET-MAD proposed. Each semilocal functional has its own relaxations, and any other method is a single point on those of r²SCAN+rVV10. A film is a bulk cell, strained from its own composition's stress-free polar phase. This phase takes its lowest orientation on that plane in r²SCAN+rVV10, while the polar one that it's set against isn't turned. The other methods mostly keep that orientation, which needn't be their lowest. The nearest checks against measurements follow, for r²SCAN+rVV10. The tetragonal phase's energy over the monoclinic's at 0 K, against the heats of that change in hot HfO2 and ZrO2: 28% too high on 2 values (mark 30%); the change is 98% off. This missed our marks. Whether the dopants with which one lab found a high remanent polarisation (Y, La, Sr, Ba, Nd, Sm and Er) favour polar over monoclinic HfO2, at 6.25%, more than those with a low one (Al, Ga, In, Mg, Co and Ni): 42 of 42 pairs go the right way. This met our marks. The order within either group wasn't tested. Which way HfO2's phases move with more Y, Sr, Ba, Mg or Ce, against experiment: 5 of 6 go the right way. This met our marks. The wrong one is Mg's."], "members": [{"member": "n = 0 (Hf16Zr16O64)", "r²SCAN+rVV10": -12.2, "r²SCAN": -12.3, "PBEsol": -11.0, "LDA": -10.4, "HSE06": -11.6}, {"member": "n = 1 (Zr16Hf15BaO63)", "r²SCAN+rVV10": -16.1, "r²SCAN": -15.5, "PBEsol": -14.7, "LDA": -14.9, "HSE06": -14.0}, {"member": "n = 2 (Hf15Zr15Ba2O62)", "r²SCAN+rVV10": -18.8, "r²SCAN": -17.5, "PBEsol": -17.6, "LDA": -18.8, "HSE06": -13.7}], "agreement": {"margin": 2.0, "all methods": {"on_each_member's_sign": {"agree": 3, "disagree": 0}, "on_each_pair's_order": {"agree": 2, "disagree": 0, "too_close_to_tell": 1}}, "r²SCAN against r²SCAN+rVV10": {"on_each_member's_sign": {"agree": 3, "disagree": 0}, "on_each_pair's_order": {"agree": 2, "disagree": 0, "too_close_to_tell": 1}, "mean_difference": 0.6, "mean_absolute_difference_as_percent_of_the_mean_size": 4.2, "mean_absolute_difference_in_changes_between_members_as_percent_of_their_mean_size": 21.2}, "PBEsol against r²SCAN+rVV10": {"on_each_member's_sign": {"agree": 3, "disagree": 0}, "on_each_pair's_order": {"agree": 3, "disagree": 0}, "mean_difference": 1.27, "mean_absolute_difference_as_percent_of_the_mean_size": 8.1, "mean_absolute_difference_in_changes_between_members_as_percent_of_their_mean_size": 3.0}, "LDA against r²SCAN+rVV10": {"on_each_member's_sign": {"agree": 3, "disagree": 0}, "on_each_pair's_order": {"agree": 3, "disagree": 0}, "mean_difference": 1.0, "mean_absolute_difference_as_percent_of_the_mean_size": 6.4, "mean_absolute_difference_in_changes_between_members_as_percent_of_their_mean_size": 27.3}, "HSE06 against r²SCAN+rVV10": {"on_each_member's_sign": {"agree": 3, "disagree": 0}, "on_each_pair's_order": {"agree": 2, "disagree": 0, "too_close_to_tell": 1}, "mean_difference": 2.6, "mean_absolute_difference_as_percent_of_the_mean_size": 16.6, "mean_absolute_difference_in_changes_between_members_as_percent_of_their_mean_size": 68.2}}}, {"quantity": "the polar phase's gap, in eV", "methods_and_checks": ["DFT, from structures that the learned potential PET-MAD proposed. Each semilocal functional has its own relaxations, and any other method is a single point on those of r²SCAN+rVV10. A film is a bulk cell, strained from its own composition's stress-free polar phase. The gap counts a defect's level. The nearest checks against measurements follow. The HSE06 gap, against a film of Hf0.5Zr0.5O2: 6% too high on 1 value (mark 10%). This met our marks."], "members": [{"member": "n = 0 (Hf16Zr16O64)", "r²SCAN+rVV10": 4.56, "r²SCAN": 4.59, "PBEsol": 4.03, "LDA": 4.04, "HSE06": 5.7}, {"member": "n = 1 (Zr16Hf15BaO63)", "r²SCAN+rVV10": 4.11, "r²SCAN": 4.16, "PBEsol": 3.62, "LDA": 3.58, "HSE06": 5.19}, {"member": "n = 2 (Hf15Zr15Ba2O62)", "r²SCAN+rVV10": 4.11, "r²SCAN": 4.13, "PBEsol": 3.61, "LDA": 3.58, "HSE06": 5.18}], "agreement": {"margin": 0.03, "all methods": {"on_each_member's_sign": {"agree": 3, "disagree": 0}, "on_each_pair's_order": {"agree": 2, "disagree": 0, "too_close_to_tell": 1}}, "r²SCAN against r²SCAN+rVV10": {"on_each_member's_sign": {"agree": 3, "disagree": 0}, "on_each_pair's_order": {"agree": 2, "disagree": 0, "too_close_to_tell": 1}, "mean_difference": 0.0333, "mean_absolute_difference_as_percent_of_the_mean_size": 0.8, "mean_absolute_difference_in_changes_between_members_as_percent_of_their_mean_size": 6.7}, "PBEsol against r²SCAN+rVV10": {"on_each_member's_sign": {"agree": 3, "disagree": 0}, "on_each_pair's_order": {"agree": 2, "disagree": 0, "too_close_to_tell": 1}, "mean_difference": -0.507, "mean_absolute_difference_as_percent_of_the_mean_size": 11.9, "mean_absolute_difference_in_changes_between_members_as_percent_of_their_mean_size": 8.9}, "LDA against r²SCAN+rVV10": {"on_each_member's_sign": {"agree": 3, "disagree": 0}, "on_each_pair's_order": {"agree": 2, "disagree": 0, "too_close_to_tell": 1}, "mean_difference": -0.527, "mean_absolute_difference_as_percent_of_the_mean_size": 12.4, "mean_absolute_difference_in_changes_between_members_as_percent_of_their_mean_size": 2.2}, "HSE06 against r²SCAN+rVV10": {"on_each_member's_sign": {"agree": 3, "disagree": 0}, "on_each_pair's_order": {"agree": 2, "disagree": 0, "too_close_to_tell": 1}, "mean_difference": 1.1, "mean_absolute_difference_as_percent_of_the_mean_size": 25.7, "mean_absolute_difference_in_changes_between_members_as_percent_of_their_mean_size": 15.6}}}, {"quantity": "the barrier to uniform reversal by the tetragonal structure, in meV per formula unit", "methods_and_checks": ["DFT, from structures that the learned potential PET-MAD proposed. Each semilocal functional has its own relaxations, and any other method is a single point on those of r²SCAN+rVV10. A film is a bulk cell, strained from its own composition's stress-free polar phase. A barrier is its top over the starting state, so it leaves out the larger climb from any lower structure on the way. Barriers have no measured values. The nearest checks against measurements follow, for r²SCAN+rVV10. The steepest slope of a uniform reversal's energy against its polarisation, on the route where it's least, against the coercive fields along c of (111) HfO2 films with Ce, Y or Zr: 7.7 times as large on 5 values (mark 50%). This missed our marks. Films switch by nuclei and moving walls."], "members": [{"member": "n = 0 (Hf16Zr16O64)", "note": "Its own record lists a doubt. In r²SCAN the band by the tetragonal structure falls into another phase, and has its top between two forms of that, so its top (46.3 meV per formula unit) isn't counted as this route's barrier. In LDA the band by the tetragonal structure falls into another phase, and has its top between two forms of that, so its top (61.6 meV per formula unit) isn't counted as this route's barrier.", "r²SCAN+rVV10": 61.0, "PBEsol": 60.6, "HSE06": 61.8}, {"member": "n = 1 (Zr16Hf15BaO63)", "note": "Its own record lists a doubt. In r²SCAN, the reversed state of the route by the tetragonal structure relaxed to a structure nearer to the monoclinic phase.", "r²SCAN+rVV10": 51.4, "PBEsol": 46.0, "LDA": 54.2, "HSE06": 40.9}, {"member": "n = 2 (Hf15Zr15Ba2O62)", "note": "No value, as the reversed state relaxed to a structure nearer to the tetragonal phase."}], "agreement": {"margin": 2.0, "all methods": {"on_each_member's_sign": {"agree": 2, "disagree": 0}, "on_each_pair's_order": {"agree": 1, "disagree": 0}}, "PBEsol against r²SCAN+rVV10": {"on_each_member's_sign": {"agree": 2, "disagree": 0}, "on_each_pair's_order": {"agree": 1, "disagree": 0}, "mean_difference": -2.9, "mean_absolute_difference_as_percent_of_the_mean_size": 5.2, "mean_absolute_difference_in_changes_between_members_as_percent_of_their_mean_size": 52.1}, "HSE06 against r²SCAN+rVV10": {"on_each_member's_sign": {"agree": 2, "disagree": 0}, "on_each_pair's_order": {"agree": 1, "disagree": 0}, "mean_difference": -4.85, "mean_absolute_difference_as_percent_of_the_mean_size": 10.1, "mean_absolute_difference_in_changes_between_members_as_percent_of_their_mean_size": 117.7}}}, {"quantity": "the barrier to uniform reversal across the cation planes, in meV per formula unit", "methods_and_checks": ["DFT, from structures that the learned potential PET-MAD proposed. Each semilocal functional has its own relaxations, and any other method is a single point on those of r²SCAN+rVV10. A film is a bulk cell, strained from its own composition's stress-free polar phase. A barrier is its top over the starting state, so it leaves out the larger climb from any lower structure on the way. Barriers have no measured values. The nearest checks against measurements follow, for r²SCAN+rVV10. The steepest slope of a uniform reversal's energy against its polarisation, on the route where it's least, against the coercive fields along c of (111) HfO2 films with Ce, Y or Zr: 7.7 times as large on 5 values (mark 50%). This missed our marks. Films switch by nuclei and moving walls."], "members": [{"member": "n = 0 (Hf16Zr16O64)", "r²SCAN+rVV10": 153.2, "r²SCAN": 173.6, "PBEsol": 155.6, "LDA": 142.1, "HSE06": 193.9}, {"member": "n = 1 (Zr16Hf15BaO63)", "r²SCAN+rVV10": 150.2, "r²SCAN": 168.4, "PBEsol": 151.1, "LDA": 140.2, "HSE06": 186.0}, {"member": "n = 2 (Hf15Zr15Ba2O62)", "r²SCAN+rVV10": 132.9, "r²SCAN": 148.0, "PBEsol": 131.9, "LDA": 123.8, "HSE06": 160.9}], "agreement": {"margin": 2.0, "all methods": {"on_each_member's_sign": {"agree": 3, "disagree": 0}, "on_each_pair's_order": {"agree": 2, "disagree": 0, "too_close_to_tell": 1}}, "r²SCAN against r²SCAN+rVV10": {"on_each_member's_sign": {"agree": 3, "disagree": 0}, "on_each_pair's_order": {"agree": 3, "disagree": 0}, "mean_difference": 17.9, "mean_absolute_difference_as_percent_of_the_mean_size": 12.3, "mean_absolute_difference_in_changes_between_members_as_percent_of_their_mean_size": 26.1}, "PBEsol against r²SCAN+rVV10": {"on_each_member's_sign": {"agree": 3, "disagree": 0}, "on_each_pair's_order": {"agree": 3, "disagree": 0}, "mean_difference": 0.767, "mean_absolute_difference_as_percent_of_the_mean_size": 1.0, "mean_absolute_difference_in_changes_between_members_as_percent_of_their_mean_size": 16.7}, "LDA against r²SCAN+rVV10": {"on_each_member's_sign": {"agree": 3, "disagree": 0}, "on_each_pair's_order": {"agree": 2, "disagree": 0, "too_close_to_tell": 1}, "mean_difference": -10.1, "mean_absolute_difference_as_percent_of_the_mean_size": 6.9, "mean_absolute_difference_in_changes_between_members_as_percent_of_their_mean_size": 9.9}, "HSE06 against r²SCAN+rVV10": {"on_each_member's_sign": {"agree": 3, "disagree": 0}, "on_each_pair's_order": {"agree": 3, "disagree": 0}, "mean_difference": 34.8, "mean_absolute_difference_as_percent_of_the_mean_size": 24.0, "mean_absolute_difference_in_changes_between_members_as_percent_of_their_mean_size": 62.6}}}, {"quantity": "the barrier on the lowest free path found, in meV per formula unit", "methods_and_checks": ["DFT, from structures that the learned potential PET-MAD proposed. Each semilocal functional has its own relaxations, and any other method is a single point on those of r²SCAN+rVV10. A film is a bulk cell, strained from its own composition's stress-free polar phase. A barrier is its top over the starting state, so it leaves out the larger climb from any lower structure on the way. On a free path the rows of atoms needn't reverse in step, so its barrier depends on the cell's size. The main method is r²SCAN+rVV10. The other methods have only the saddle that is highest in the main one. Barriers have no measured values. The nearest checks against measurements follow, for r²SCAN+rVV10. The steepest slope of a uniform reversal's energy against its polarisation, on the route where it's least, against the coercive fields along c of (111) HfO2 films with Ce, Y or Zr: 7.7 times as large on 5 values (mark 50%). This missed our marks. Films switch by nuclei and moving walls."], "members": [{"member": "n = 0 (Hf16Zr16O64)", "note": "Its rows are in step at its top. Its own record lists a doubt. In PET-MAD the free path passes through a structure 68 meV per formula unit below both polar states. The barrier that is given counts from the start, and the climb out of that structure is larger. On the free path HSE06 has only a point at the r²SCAN+rVV10 top, and is much lower there. Its own top may lie elsewhere on that path and be higher.", "r²SCAN+rVV10": 19.9, "r²SCAN": 12.5, "PBEsol": 17.5, "LDA": 27.0, "HSE06": 10.0}, {"member": "n = 1 (Zr16Hf15BaO63)", "note": "Its rows are in step at its top. Its own record lists a doubt. In PET-MAD the free path passes through a structure 45 meV per formula unit below both polar states. The barrier that is given counts from the start, and the climb out of that structure is larger. The structure found as the free path's top lies no higher than an end of its path in HSE06 (12.6 meV per formula unit), so it's no top there, and isn't given as a barrier.", "r²SCAN+rVV10": 21.1, "r²SCAN": 15.4, "PBEsol": 17.8, "LDA": 25.5}, {"member": "n = 2 (Hf15Zr15Ba2O62)", "note": "Not every route had a reversed state to search towards.", "r²SCAN+rVV10": 36.1, "r²SCAN": 29.9, "PBEsol": 29.6, "LDA": 38.2, "HSE06": 27.8}], "agreement": {"margin": 2.0, "all methods": {"on_each_member's_sign": {"agree": 3, "disagree": 0}, "on_each_pair's_order": {"agree": 2, "disagree": 0, "too_close_to_tell": 1}}, "r²SCAN against r²SCAN+rVV10": {"on_each_member's_sign": {"agree": 3, "disagree": 0}, "on_each_pair's_order": {"agree": 2, "disagree": 0, "too_close_to_tell": 1}, "mean_difference": -6.43, "mean_absolute_difference_as_percent_of_the_mean_size": 25.0, "mean_absolute_difference_in_changes_between_members_as_percent_of_their_mean_size": 10.5}, "PBEsol against r²SCAN+rVV10": {"on_each_member's_sign": {"agree": 3, "disagree": 0}, "on_each_pair's_order": {"agree": 2, "disagree": 0, "too_close_to_tell": 1}, "mean_difference": -4.07, "mean_absolute_difference_as_percent_of_the_mean_size": 15.8, "mean_absolute_difference_in_changes_between_members_as_percent_of_their_mean_size": 25.3}, "LDA against r²SCAN+rVV10": {"on_each_member's_sign": {"agree": 3, "disagree": 0}, "on_each_pair's_order": {"agree": 2, "disagree": 0, "too_close_to_tell": 1}, "mean_difference": 4.53, "mean_absolute_difference_as_percent_of_the_mean_size": 17.6, "mean_absolute_difference_in_changes_between_members_as_percent_of_their_mean_size": 30.9}, "HSE06 against r²SCAN+rVV10": {"on_each_member's_sign": {"agree": 2, "disagree": 0}, "on_each_pair's_order": {"agree": 1, "disagree": 0}, "mean_difference": -9.1, "mean_absolute_difference_as_percent_of_the_mean_size": 32.5, "mean_absolute_difference_in_changes_between_members_as_percent_of_their_mean_size": 9.9}}}, {"quantity": "the polarisation that reverses by the tetragonal structure, in μC/cm²", "methods_and_checks": ["DFT, from structures that the learned potential PET-MAD proposed. Each semilocal functional has its own relaxations, and any other method is a single point on those of r²SCAN+rVV10. A film is a bulk cell, strained from its own composition's stress-free polar phase. The nearest checks against measurements follow, for r²SCAN+rVV10. The polarisation by the tetragonal route, against spontaneous ones inferred from Y-doped HfO2 films: 12% off on 3 values (mark 20%). This met our marks. That polarisation, against √3 times the remanent one of (111) HfO2 films with Ce, Y or Zr: 2.1 times as large on 5 values (mark 20%); the changes are 46% off; 2 of 2 go the right way. This missed our marks. A remanent value counts only the part of a film that is polar and switches."], "members": [{"member": "n = 0 (Hf16Zr16O64)", "r²SCAN+rVV10": 46.0, "r²SCAN": 43.3, "PBEsol": 46.9, "LDA": 50.5}, {"member": "n = 1 (Zr16Hf15BaO63)", "note": "Its own record lists a doubt. In r²SCAN, the reversed state of the route by the tetragonal structure relaxed to a structure nearer to the monoclinic phase.", "r²SCAN+rVV10": 40.2, "PBEsol": 41.5, "LDA": 45.1}, {"member": "n = 2 (Hf15Zr15Ba2O62)", "note": "No value, as the reversed state relaxed to a structure nearer to the tetragonal phase."}], "agreement": {"margin": 0.3, "all methods": {"on_each_member's_sign": {"agree": 2, "disagree": 0}, "on_each_pair's_order": {"agree": 1, "disagree": 0}}, "PBEsol against r²SCAN+rVV10": {"on_each_member's_sign": {"agree": 2, "disagree": 0}, "on_each_pair's_order": {"agree": 1, "disagree": 0}, "mean_difference": 1.1, "mean_absolute_difference_as_percent_of_the_mean_size": 2.6, "mean_absolute_difference_in_changes_between_members_as_percent_of_their_mean_size": 6.9}, "LDA against r²SCAN+rVV10": {"on_each_member's_sign": {"agree": 2, "disagree": 0}, "on_each_pair's_order": {"agree": 1, "disagree": 0}, "mean_difference": 4.7, "mean_absolute_difference_as_percent_of_the_mean_size": 10.9, "mean_absolute_difference_in_changes_between_members_as_percent_of_their_mean_size": 6.9}}}, {"quantity": "the polarisation that reverses across the cation planes, in μC/cm²", "methods_and_checks": ["DFT, from structures that the learned potential PET-MAD proposed. Each semilocal functional has its own relaxations, and any other method is a single point on those of r²SCAN+rVV10. A film is a bulk cell, strained from its own composition's stress-free polar phase. The nearest checks against measurements follow, for r²SCAN+rVV10. The polarisation by the tetragonal route, against spontaneous ones inferred from Y-doped HfO2 films: 12% off on 3 values (mark 20%). This met our marks. That polarisation, against √3 times the remanent one of (111) HfO2 films with Ce, Y or Zr: 2.1 times as large on 5 values (mark 20%); the changes are 46% off; 2 of 2 go the right way. This missed our marks. A remanent value counts only the part of a film that is polar and switches."], "members": [{"member": "n = 0 (Hf16Zr16O64)", "r²SCAN+rVV10": 70.4, "r²SCAN": 72.5, "PBEsol": 69.8, "LDA": 68.1}, {"member": "n = 1 (Zr16Hf15BaO63)", "r²SCAN+rVV10": 67.7, "r²SCAN": 70.1, "PBEsol": 67.4, "LDA": 65.5}, {"member": "n = 2 (Hf15Zr15Ba2O62)", "r²SCAN+rVV10": 64.2, "r²SCAN": 67.4, "PBEsol": 64.5, "LDA": 62.2}], "agreement": {"margin": 0.3, "all methods": {"on_each_member's_sign": {"agree": 3, "disagree": 0}, "on_each_pair's_order": {"agree": 3, "disagree": 0}}, "r²SCAN against r²SCAN+rVV10": {"on_each_member's_sign": {"agree": 3, "disagree": 0}, "on_each_pair's_order": {"agree": 3, "disagree": 0}, "mean_difference": 2.57, "mean_absolute_difference_as_percent_of_the_mean_size": 3.8, "mean_absolute_difference_in_changes_between_members_as_percent_of_their_mean_size": 17.7}, "PBEsol against r²SCAN+rVV10": {"on_each_member's_sign": {"agree": 3, "disagree": 0}, "on_each_pair's_order": {"agree": 3, "disagree": 0}, "mean_difference": -0.2, "mean_absolute_difference_as_percent_of_the_mean_size": 0.6, "mean_absolute_difference_in_changes_between_members_as_percent_of_their_mean_size": 14.5}, "LDA against r²SCAN+rVV10": {"on_each_member's_sign": {"agree": 3, "disagree": 0}, "on_each_pair's_order": {"agree": 3, "disagree": 0}, "mean_difference": -2.17, "mean_absolute_difference_as_percent_of_the_mean_size": 3.2, "mean_absolute_difference_in_changes_between_members_as_percent_of_their_mean_size": 4.8}}}]}